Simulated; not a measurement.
{"formula": "Zr2AgGa2", "space_group": "P4/mbm", "property": "optical response and colour of a metal", "method": {"name": "r²SCAN", "program": "dft", "known_error": "In our tests on 21 metals, its reflectance near 633 nm missed the measured one by 4 percentage points in the median, but by 19 to 28 in copper, TiN and AuAl₂, and in an earlier test by 38 in VN."}, "notes": ["The spectrum is that of independent particles, without local fields or spin–orbit coupling. The free electrons' damping isn't calculated, but taken as 0.1 eV. The transitions between bands are smeared by 0.1 eV, and their lifetimes, which would smooth peaks and dips, are left out.", "A reflectance is a flat surface's at normal incidence, and the colour is that of its mirror reflection in daylight. They and ε are means over polarisations. The film is free-standing and has that mean ε, and the sunlight is AM1.5G. The sphere is far smaller than the wavelength, and a value for a range is a mean over photon energy.", "r²SCAN puts the filled d bands of Ag too high, so any transitions from them begin too low, in a true metal by some tenths of an eV.", "The lowest plasmon is taken as the first energy at which ε₁ rises through zero with an ε₂ under 2, or under 5 if that zero is sharp. The strongest peak of energy loss can lie far higher. Over 8 eV ε₁ often grazes zero, so the plasmon can be many eV wide, and another zero could have counted. Its energy hasn't been tested against measurement."], "values": {"unscreened_plasma_energy_of_free_electrons_eV": 2.74, "least_unscreened_plasma_energy_over_polarisations_eV": 2.44, "polarisation_of_plasmon_and_onset": "along c", "lowest_plasmon_eV": 14.59, "interband_onset_eV": null, "reflectance_percent": {"450 nm": 50, "550 nm": 49, "633 nm": 51, "650 nm": 52}, "permittivity_at_633_nm": {"ε1": 2.1, "ε2": 21}, "interband_ε2": {"0.5 eV": 54, "0.75 eV": 36, "1 eV": 27, "1.25 eV": 25, "1.5 eV": 24, "2 eV": 20, "3 eV": 13, "5 eV": 8.7}, "colour_CIELAB": {"L*": 76, "a*": 2, "b*": 0, "C*": 2}, "sunlight_absorbed_by_an_opaque_piece_percent": 47, "daylight_through_a_10_nm_film_percent": 25, "width_of_hyperbolic_range_eV": 0.0, "absorption_of_a_small_sphere_in_water_um2_per_um3": {"400 to 700 nm": 15, "700 to 1350 nm": 5.0}, "mean_interband_ε2_from_800_to_2500_nm": 31}, "structure": {"cell": {"a": 6.697, "c": 4.15}, "sites": [["Zr", "4g", 0.1678, 0.6678, 0], ["Ag", "2b", 0, 0, 0.5], ["Ga", "4h", 0.3667, 0.8667, 0.5]], "relaxed_in": "r²SCAN", "starting_structure": "a calculated one from the Alexandria database"}, "ground_state": {"method": "r²SCAN", "program": "dft", "energy_above_hull_meV_per_atom": 69, "magnetic_order": "none"}, "notes_on_the_results": {"notes": ["The free electrons' plasma energy is 2.74 eV (2.4 across c and 3.3 along c). The plasmon is given for light polarised along c, where the crystal conducts best. That polarisation's ε₁ first rises through zero at 1.04 eV, but with an ε₂ of 19 that is too damped to count as a plasmon. The lowest zero that is sharp, or has little loss, is the plasmon at 14.59 eV.", "Up to 8 eV, the mean ε₂ of the transitions between bands has local peaks of 56 at 0.5 eV and 13 at 6.1 eV. For light polarised along c, the ε₂ of the transitions between bands is already over 1 at 0.3 eV, the lowest energy that is looked at, so no onset is given. A clear window, in which it stays under 1 just above the plasmon, is looked for only where the plasmon lies under 5 eV.", "At 633 nm, by axis, ε is 2.0 + 25i across c and 2.4 + 12i along c. Depending on the polarisation, it reflects 56% across c and 42% along c, a contrast of 14 points.", "The absorption of a small sphere of it in water has no strong, clear peak between 0.5 and 5 eV, but rises to 48 μm² per μm³ by 5 eV. The sphere's plasmon needs ε₁ near −3.5 and a small ε₂.", "From 2.63 eV to 3.59 eV, ε₁ is negative for one polarisation and positive for another, and that is the widest of several such stretches. But to count as hyperbolic it has to be larger in size than ε₂ in both, and no such range is 0.05 eV wide. Within that stretch it comes nearest at 2.99 eV, where ε is −1.4 + 13i across c and 1.2 + 11i along c."]}, "run_times": {"this_property": ["r²SCAN single point with independent-particle optics (10 atoms, 350 k-points, 175-point k-mesh for the optics, 147 bands, k·p interpolation between the k-points): 58 s on 4 vCPUs (AMD EPYC)."]}}